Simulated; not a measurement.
{"formula": "La5Zn4", "space_group": "C2/m", "property": "relaxed structure and formation energy", "method": {"name": "r²SCAN", "program": "dft", "known_error": "On alloys and other crystals with few anions or none in our tests, it missed measured formation enthalpies by 0.05 eV per atom and volumes by 1.5% on average. Its competing phases and elements may have used any of our builds. Put on one zero, their energies agreed within 0.13 meV per atom in nine of ten, but about one magnetic run in fifty ended in another state."}, "notes": ["The hull is built from a list of measured and predicted phases of these elements, in the same method. Most of those were relaxed by a learned potential and then loosely by DFT, which in a few left the potential's cell as it was.", "The states at the Fermi level are averaged over about 0.1 eV.", "A label such as La1 counts that element's sites, in the structure's order.", "The formation energy is relative to double hcp La and hcp Zn.", "Our list of phases has no other structure of this formula, so none was compared."], "caution": "Some of these results are doubtful; see the notes after them.", "values": {"formation_energy_eV_per_atom": -0.233, "energy_above_hull_meV_per_atom": 67, "cohesive_energy_eV_per_atom": 3.07, "band_gap_eV": 0.0, "states_at_fermi_level_per_eV_per_atom": 0.89, "unenhanced_sommerfeld_coefficient_mJ_per_K2_per_mol_of_atoms": 2.09, "density_g_per_cm3": 6.11, "volume_Å3_per_atom": 28.86, "magnetic_order": "antiferromagnetic", "kind_of_order_is_decided_in_this_method": true, "net_moment_μB_per_formula_unit": 0.0, "dimensions_of_bonding": 3, "is_polar": false, "nearest_neighbours_Å": {"Zn–Zn": 2.62, "La–Zn": 3.05}, "neighbours": {"La1": "4 Zn at 3.05 Å and 10 La at 3.74 to 4.08 Å", "La2": "7 Zn at 3.17 to 3.55 Å and 7 La at 3.84 to 4.03 Å", "La3": "6 Zn (4 at 3.13 to 3.25 and 2 at 3.91 to 3.95 Å) and 9 La at 3.74 to 4.16 Å", "Zn1": "2 Zn at 2.62 and 2.63 Å (110° apart) and 7 La at 3.21 to 3.55 Å", "Zn2": "1 Zn at 2.62 Å and 8 La (6 at 3.05 to 3.17 and 2 at 3.91 to 3.95 Å)"}, "lowest_mixture_of_other_formulas": [{"formula": "LaZn", "space_group": "Pm-3m", "share_of_atoms": 0.667, "formation_energy_eV_per_atom": -0.329, "structure_is_from": "the Materials Project"}, {"formula": "La2Zn", "space_group": "I4/mmm", "share_of_atoms": 0.333, "formation_energy_eV_per_atom": -0.242, "structure_is_by_analogy": true}], "energy_above_that_mixture_meV_per_atom": 67}, "structure": {"cell": {"a": 12.639, "b": 3.956, "c": 11.078, "beta": 110.31}, "sites": [["La", "2a", 0, 0, 0], ["La", "4i", 0.1235, 0, 0.3882], ["La", "4i", 0.2395, 0, 0.8309], ["Zn", "4i", 0.4072, 0, 0.3984], ["Zn", "4i", 0.457, 0, 0.1875]], "relaxed_in": "r²SCAN", "before_relaxation": {"source": "a calculated one from the Alexandria database", "space_group": "C2/m", "cell": {"a": 12.669, "b": 3.884, "c": 11.195, "beta": 110.99}, "sites": [["La", "2a", 0, 0, 0], ["La", "4i", 0.1237, 0, 0.3866], ["La", "4i", 0.2438, 0, 0.8343], ["Zn", "4i", 0.4032, 0, 0.3976], ["Zn", "4i", 0.4541, 0, 0.1854]]}}, "notes_on_the_results": {"notes": ["DFT reaches this structure both by itself and after a learned potential has taken the relaxation's first steps. No distortion of lower symmetry was looked for, except any that an order of spins or orbitals brings, so the crystal may be unstable against one.", "DFT often gives a metal weak moments that the real one lacks, so this one's may not be real.", "In its magnetic order, a distortion strains the crystal by up to 0.2% and shifts atoms by up to 0.01 Å, which is averaged out in the structure that is given."]}, "run_times": {"relaxation_and_ground_state": ["The learned potential PET-MAD, first guess at the structure, which DFT may not use (9 atoms): 16 s on 4 vCPUs (Intel Xeon).", "r²SCAN single point, 3 runs (9 atoms): from 17 s to 24 s (both of those: 36 k-points, spin-polarised) on 4 vCPUs (AMD EPYC), summing to 58 s.", "r²SCAN single point, 18 runs (spin-polarised): from 16 s (18 atoms, 72 k-points, light settings) to 2.4 min (18 atoms, 192 k-points) on 16 vCPUs, summing to 14 min.", "r²SCAN relaxation, 4 runs: from 7 s (9 atoms, 80 k-points, 3 steps) to 90 s (18 atoms, 90 k-points, spin-polarised, 5 steps) on 16 vCPUs, summing to 3.1 min.", "r²SCAN single point with band energies (18 atoms, 192 k-points, bands at 244 k-points, spin-polarised): 3.1 min on 16 vCPUs (AMD EPYC).", "Together these used 5.6 vCPU-hours."]}}